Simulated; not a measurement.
{"formula": "Ba4Ta2O9", "space_group": "C2/c", "property": "Bader charges", "method": {"name": "r²SCAN, with Bader's analysis of the density", "program": "our DFT code", "known_error": "In our tests on over 100 crystals, our DFT code's and VASP's mean charges of an element differed by 0.01 e in the median, and by about 0.3 e at most, in perchlorates, where our DFT code's match a calculation with all the electrons."}, "notes": ["Sites are numbered by element in the order of the structure's list, and are given only where an element's atoms differ by 0.05 e or more.", "A Bader charge is not an oxidation state: in a salt it's usually smaller, and in an alloy it also counts how the atoms share the space.", "Our own script averages the atoms' charges, and gives any maximum of the density on a bond between two like atoms of a non-metal or metalloid to those atoms.", "The values leave out spin–orbit coupling.", "The remaining notes are on the crystal's structure and ground state.", "In a wide-gap oxide of Ti, V, Nb, Ta, Mo or W, the gap in r²SCAN is typically 0 to 15% below the measured edge of absorption, by our tests."], "caution": "The crystal's structure or ground state is in some doubt; see the notes after the results.", "values": {"mean_charges_e": {"Ba": 1.58, "Ta": 2.93, "O": -1.35}, "charges_of_unlike_sites_e": {"O1": -1.4, "O2": -1.34, "O3": -1.32, "O4": -1.33, "O5": -1.4}, "mean_basin_volumes_Å3": {"Ba": 24.1, "Ta": 9.3, "O": 14.9}}, "structure": {"cell": {"a": 10.234, "b": 6.029, "c": 16.181, "beta": 90.51}, "sites": [["Ba", "4a", 0, 0, 0], ["Ba", "4e", 0, 0.0138, 0.25], ["Ba", "8f", 0.165, 0.4864, 0.614], ["Ta", "8f", 0.1683, 0.487, 0.831], ["O", "4e", 0, 0.4774, 0.25], ["O", "8f", 0.0697, 0.2537, 0.8805], ["O", "8f", 0.1136, 0.2889, 0.4041], ["O", "8f", 0.173, 0.0782, 0.1131], ["O", "8f", 0.241, 0.2208, 0.7435]], "relaxed_in": "r²SCAN", "starting_structure": "a calculated one from the Materials Project"}, "ground_state": {"method": "r²SCAN", "program": "our DFT code", "energy_above_hull_meV_per_atom": 20, "magnetic_order": "none"}, "notes_on_the_results": {"notes": ["The remaining notes are on the crystal's structure and ground state.", "The crystal's relaxation began in space group P2_1/c with 60 atoms in the primitive cell, and ended within 0.03 Å of the higher symmetry of space group C2/c.", "The crystal lies 20 meV per atom above another structure of this formula, one from the Materials Project in space group P6_3/m."]}, "run_times": {"this_property": ["Our DFT code, r²SCAN single point with Bader charges (30 atoms, 98 k-points): 28 s on 16 vCPUs (Intel Xeon)."]}}